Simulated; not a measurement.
{"formula": "Sc2TiRu2", "space_group": "Cmmm", "property": "plasma frequency and Fermi velocity", "method": {"name": "r²SCAN", "program": "The DFT code and BoltzTraP2 26.3.1", "known_error": "In our tests on 28 metals, its plasma frequencies missed the measured ones by 13% in the median and were mostly too high, most of all in the magnets Fe and FeSn, at 1.7 and 2.6 times the measured."}, "notes": ["BoltzTraP2 interpolated the bands from 396 irreducible k-points. The sums over the Fermi surface are at 300 K, without spin–orbit coupling. The plasma frequency is Drude's, unscreened. All electrons are taken to have one mean free path λ, which isn't calculated. Correlations that make electrons heavier are left out."], "values": {"plasma_frequency_eV": 3.92, "rms_fermi_velocity_1e5_m_per_s": 4.92, "resistivity_times_mean_free_path_1e-16_ohm_m2": 16.6, "lowest_plasma_frequency_eV": 3.47, "highest_plasma_frequency_eV": 4.45, "resistivity_times_mean_free_path_along_best_axis_1e-16_ohm_m2": 12.8, "resistivity_times_mean_free_path_along_worst_axis_1e-16_ohm_m2": 20.6}, "structure": {"cell": {"a": 3.11, "b": 19.068, "c": 3.089}, "sites": [["Sc", "4i", 0, 0.1645, 0], ["Ti", "2a", 0, 0, 0], ["Ru", "4j", 0, 0.4204, 0.5]], "relaxed_in": "r²SCAN", "starting_structure": "a calculated one from the Alexandria database"}, "ground_state": {"method": "r²SCAN", "program": "dft", "energy_above_hull_meV_per_atom": 88, "magnetic_order": "none"}, "notes_on_the_results": {"notes": ["The plasma frequency is 4.45 eV along b, 3.78 along a and 3.47 along c, with a root mean square of 3.92. On their own k-mesh, these sums have 0.44 states per eV and atom at the Fermi level.", "The resistivity times λ is 12.8 × 10⁻¹⁶ Ω m² along b, 18.6 along a and 20.6 along c, with a harmonic mean of 16.6."]}, "run_times": {"this_property": ["r²SCAN single point with band energies, 3 runs (5 atoms, 448 k-points): from 16 s (bands at 154 k-points) to 35 s (bands at 396 k-points) on 4 vCPUs (Intel Xeon), summing to 75 s.", "BoltzTraP2, band interpolation and Boltzmann transport, 2 runs (5 atoms, 4 bands): 4 s (154 irreducible k-points) and 4 s (396 irreducible k-points) on 4 vCPUs (AMD EPYC).", "Together these used 5.5 vCPU-minutes."]}}